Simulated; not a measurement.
{"formula": "C12H16N2O5", "space_group": "P-1", "property": "electric field gradients and quadrupole couplings", "method": {"name": "r²SCAN+rVV10", "program": "dft", "known_error": "In our tests on 74 crystals, 83 quadrupole couplings of various elements lay typically 10% from the measured ones, and within 25% four times in five, though small ones can be far off."}, "notes": ["The gradients are for atoms at rest. Vzz is the tensor's principal value of largest size. A coupling is the size of eQVzz/h, for the isotope's tabulated quadrupole moment Q (Stone, IAEA, INDC(NDS)-0833, 2021). A site's number counts its element's sites in the structure's order.", "Our tests had no ²H, and no ¹⁴N in a molecule. Where water or a CH₃, NH₃ or NH₄ group turns, a measured coupling is an average, and can be far smaller.", "The remaining notes are on the crystal's structure and ground state.", "In a crystal of molecules, the gap in r²SCAN+rVV10 was typically 35 to 45% narrower than by G₀W₀ in our tests."], "caution": "Some of these results are doubtful; see the notes after them.", "structure": {"cell": {"a": 4.905, "b": 5.129, "c": 23.793, "alpha": 91.39, "beta": 91.31, "gamma": 95.13}, "sites": [["C", "2i", 0.0514, 0.4329, 0.0988], ["C", "2i", 0.0636, 0.2411, 0.2932], ["C", "2i", 0.0609, 0.9013, 0.9807], ["C", "2i", 0.0867, 0.0111, 0.5271], ["C", "2i", 0.0772, 0.9779, 0.7978], ["C", "2i", 0.1122, 0.7757, 0.7538], ["C", "2i", 0.1394, 0.4082, 0.6698], ["C", "2i", 0.1486, 0.2179, 0.0626], ["C", "2i", 0.2361, 0.768, 0.5353], ["C", "2i", 0.3119, 0.5989, 0.7575], ["C", "2i", 0.3255, 0.4129, 0.7147], ["C", "2i", 0.4425, 0.7813, 0.5831], ["H", "2i", 0.0453, 0.959, 0.4372], ["H", "2i", 0.0888, 0.5998, 0.543], ["H", "2i", 0.1384, 0.7455, 0.0054], ["H", "2i", 0.1464, 0.2641, 0.6359], ["H", "2i", 0.1654, 0.6602, 0.1629], ["H", "2i", 0.2194, 0.1057, 0.2987], ["H", "2i", 0.2366, 0.9973, 0.9593], ["H", "2i", 0.2344, 0.184, 0.5264], ["H", "2i", 0.2191, 0.069, 0.0904], ["H", "2i", 0.272, 0.416, 0.3853], ["H", "2i", 0.2661, 0.194, 0.8621], ["H", "2i", 0.3341, 0.3026, 0.0424], ["H", "2i", 0.3386, 0.7135, 0.497], ["H", "2i", 0.4511, 0.6028, 0.7937], ["H", "2i", 0.4761, 0.9947, 0.8247], ["H", "2i", 0.4766, 0.2714, 0.7156], ["O", "2i", 0.1456, 0.9208, 0.199], ["O", "2i", 0.1587, 0.4619, 0.9101], ["O", "2i", 0.2236, 0.5022, 0.1415], ["O", "2i", 0.4063, 0.4202, 0.419], ["O", "2i", 0.4675, 0.9515, 0.6202], ["N", "2i", 0.0504, 0.4209, 0.334], ["N", "2i", 0.2862, 0.0457, 0.8334]], "relaxed_in": "r²SCAN+rVV10", "starting_structure": "a measured one from the Crystallography Open Database"}, "values": {"sites": {"C1": {"Vzz_1e21_V_per_m2": 4.02, "asymmetry": 0.88}, "C2": {"Vzz_1e21_V_per_m2": 3.54, "asymmetry": 0.59}, "C3": {"Vzz_1e21_V_per_m2": -0.66, "asymmetry": 0.87}, "C4": {"Vzz_1e21_V_per_m2": -0.6, "asymmetry": 0.65}, "C5": {"Vzz_1e21_V_per_m2": 3.78, "asymmetry": 0.39}, "C6": {"Vzz_1e21_V_per_m2": 2.05, "asymmetry": 0.67}, "C7": {"Vzz_1e21_V_per_m2": 3.73, "asymmetry": 0.68}, "C8": {"Vzz_1e21_V_per_m2": 0.73, "asymmetry": 0.07}, "C9": {"Vzz_1e21_V_per_m2": 0.69, "asymmetry": 0.67}, "C10": {"Vzz_1e21_V_per_m2": 3.94, "asymmetry": 0.11}, "C11": {"Vzz_1e21_V_per_m2": 3.07, "asymmetry": 0.04}, "C12": {"Vzz_1e21_V_per_m2": 3.97, "asymmetry": 0.84}, "H1": {"Vzz_1e21_V_per_m2": 2.7, "asymmetry": 0.01, "isotope": "2H", "quadrupole_coupling_size_MHz": 0.187, "highest_NQR_line_MHz": 0.141}, "H2": {"Vzz_1e21_V_per_m2": 2.71, "asymmetry": 0.04, "isotope": "2H", "quadrupole_coupling_size_MHz": 0.187, "highest_NQR_line_MHz": 0.142}, "H3": {"Vzz_1e21_V_per_m2": 2.77, "asymmetry": 0.03, "isotope": "2H", "quadrupole_coupling_size_MHz": 0.192, "highest_NQR_line_MHz": 0.145}, "H4": {"Vzz_1e21_V_per_m2": 2.72, "asymmetry": 0.05, "isotope": "2H", "quadrupole_coupling_size_MHz": 0.188, "highest_NQR_line_MHz": 0.143}, "H5": {"Vzz_1e21_V_per_m2": 2.27, "asymmetry": 0.15, "isotope": "2H", "quadrupole_coupling_size_MHz": 0.157, "highest_NQR_line_MHz": 0.124}, "H6": {"Vzz_1e21_V_per_m2": 2.74, "asymmetry": 0.04, "isotope": "2H", "quadrupole_coupling_size_MHz": 0.189, "highest_NQR_line_MHz": 0.144}, "H7": {"Vzz_1e21_V_per_m2": 2.74, "asymmetry": 0.04, "isotope": "2H", "quadrupole_coupling_size_MHz": 0.189, "highest_NQR_line_MHz": 0.143}, "H8": {"Vzz_1e21_V_per_m2": 2.72, "asymmetry": 0.03, "isotope": "2H", "quadrupole_coupling_size_MHz": 0.188, "highest_NQR_line_MHz": 0.142}, "H9": {"Vzz_1e21_V_per_m2": 2.74, "asymmetry": 0.04, "isotope": "2H", "quadrupole_coupling_size_MHz": 0.189, "highest_NQR_line_MHz": 0.144}, "H10": {"Vzz_1e21_V_per_m2": 1.94, "asymmetry": 0.17, "isotope": "2H", "quadrupole_coupling_size_MHz": 0.134, "highest_NQR_line_MHz": 0.106}, "H11": {"Vzz_1e21_V_per_m2": 2.95, "asymmetry": 0.17, "isotope": "2H", "quadrupole_coupling_size_MHz": 0.204, "highest_NQR_line_MHz": 0.162}, "H12": {"Vzz_1e21_V_per_m2": 2.66, "asymmetry": 0.04, "isotope": "2H", "quadrupole_coupling_size_MHz": 0.184, "highest_NQR_line_MHz": 0.14}, "H13": {"Vzz_1e21_V_per_m2": 2.65, "asymmetry": 0.05, "isotope": "2H", "quadrupole_coupling_size_MHz": 0.183, "highest_NQR_line_MHz": 0.139}, "H14": {"Vzz_1e21_V_per_m2": 2.73, "asymmetry": 0.06, "isotope": "2H", "quadrupole_coupling_size_MHz": 0.189, "highest_NQR_line_MHz": 0.144}, "H15": {"Vzz_1e21_V_per_m2": 3.36, "asymmetry": 0.18, "isotope": "2H", "quadrupole_coupling_size_MHz": 0.232, "highest_NQR_line_MHz": 0.184}, "H16": {"Vzz_1e21_V_per_m2": 2.87, "asymmetry": 0.04, "isotope": "2H", "quadrupole_coupling_size_MHz": 0.198, "highest_NQR_line_MHz": 0.15}, "O1": {"Vzz_1e21_V_per_m2": -12.6, "asymmetry": 0.71, "isotope": "17O", "quadrupole_coupling_size_MHz": 7.82, "highest_NQR_line_MHz": 2.17}, "O2": {"Vzz_1e21_V_per_m2": -14.1, "asymmetry": 0.13, "isotope": "17O", "quadrupole_coupling_size_MHz": 8.76, "highest_NQR_line_MHz": 2.62}, "O3": {"Vzz_1e21_V_per_m2": 12.5, "asymmetry": 0.23, "isotope": "17O", "quadrupole_coupling_size_MHz": 7.73, "highest_NQR_line_MHz": 2.29}, "O4": {"Vzz_1e21_V_per_m2": 12.2, "asymmetry": 0.15, "isotope": "17O", "quadrupole_coupling_size_MHz": 7.57, "highest_NQR_line_MHz": 2.26}, "O5": {"Vzz_1e21_V_per_m2": -14.7, "asymmetry": 0.09, "isotope": "17O", "quadrupole_coupling_size_MHz": 9.07, "highest_NQR_line_MHz": 2.72}, "N1": {"Vzz_1e21_V_per_m2": -8.46, "asymmetry": 0.26, "Vzz_axis": "at 60° to its shortest bond (to C)", "isotope": "14N", "quadrupole_coupling_size_MHz": 4.18, "highest_NQR_line_MHz": 3.4}, "N2": {"Vzz_1e21_V_per_m2": -5.8, "asymmetry": 0.34, "Vzz_axis": "at 85° to the line to its nearest atom, an H", "isotope": "14N", "quadrupole_coupling_size_MHz": 2.86, "highest_NQR_line_MHz": 2.39}}}, "ground_state": {"method": "r²SCAN+rVV10", "program": "dft", "energy_above_hull_meV_per_atom": 138, "magnetic_order": "none"}, "notes_on_the_results": {"notes": ["By Löwdin's projections, N1's p orbital along the axis of Vzz holds 1.55 electrons, and the two across it 1.17 each on average; N2's p orbital along the axis of Vzz holds 1.61 electrons, and the two across it 1.30 each on average. These counts move charge from anions to cations, so they compare only between sites with like neighbours, and to about 0.03 electron. In our tests such counts followed large changes of a gradient, but not always those of about 10%.", "Where the asymmetry is near 1, Vzz's sign and axis say little.", "The remaining notes are on the crystal's structure and ground state.", "Its volume ends 7% smaller than in the measured structure from which it began. The calculation leaves out thermal and zero-point expansion."]}, "run_times": {"this_property": ["r²SCAN+rVV10 single point with electric field gradients (70 atoms, 72 k-points): 60 s on 16 vCPUs (Intel Xeon).", "r²SCAN+rVV10 single point (70 atoms, 72 k-points): 24 s on 16 vCPUs (AMD EPYC).", "Together these used 22 vCPU-minutes."]}}